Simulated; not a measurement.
{"formula": "YCrS3", "space_group": "Pnma", "property": "refractive index and optical absorption", "method": {"name": "r²SCAN by independent particles, moved to HSE06's gap, without excitons, local fields, phonons or spin–orbit coupling", "program": "dft", "known_error": "We have no test on magnets, and in our tests on 54 other crystals with direct gaps over 1.2 eV, it missed the refractive index measured below the gap by 3% on average."}, "notes": ["In a magnet one shift for all transitions is crude, and those within an ion's own shell, which colour many such crystals, are missing.", "HSE06 can open a false gap in a magnetic chalcogenide, pnictide or intermetallic compound of V, Cr, Fe, Co or Ni that is really a metal, or make a real gap far too wide: in one of our tests three times the measured one.", "The onsets share the error of HSE06's gap. In our tests on 44 magnetic insulators of 3d metals, HSE06 missed the measured gap, mostly an edge of absorption, by 0.7 eV on average, and was usually too wide.", "The remaining notes are on the crystal's structure and ground state.", "r²SCAN can choose the wrong magnetic order, or give one to a crystal that really has none."], "caution": "Some of these results are doubtful; see the notes after them.", "structure": {"cell": {"a": 6.785, "b": 9.063, "c": 6.201}, "sites": [["Y", "4c", 0.1023, 0.25, 0.4594], ["Cr", "4a", 0, 0, 0], ["S", "4c", 0.4679, 0.25, 0.6268], ["S", "8d", 0.1876, 0.5582, 0.6778]], "relaxed_in": "r²SCAN", "starting_structure": "a calculated one from the Alexandria database"}, "values": {"refractive_index_at_long_wavelengths": 3.01, "electronic_permittivity": 9.09, "refractive_index_at_589_nm": 3.16, "refractive_index_at_589_nm_by_polarisation": {"along a": 3.12, "along b": 3.13, "along c": 3.23}, "birefringence_at_long_wavelengths": 0.113, "birefringence_at_589_nm": 0.114, "abbe_number": null, "onset_of_direct_absorption_at_1_per_μm_eV": 1.51, "onset_above_band_gap_eV": 0.17, "onset_of_direct_absorption_at_10_per_μm_eV": 1.7, "direct_absorption_at_589_nm_per_μm": 11, "efficiency_of_an_ideal_solar_cell_0.5_μm_thick_by_direct_absorption_percent": 28.5}, "ground_state": {"method": "r²SCAN", "program": "dft", "energy_above_hull_meV_per_atom": 19, "magnetic_order": "ferromagnetic", "kind_of_order_is_decided_in_this_method": false}, "notes_on_the_results": {"notes": ["Every transition is moved up by 0.46 eV, which makes the least direct gap 1.34 eV, as in HSE06. That is also its band gap.", "The transition across r²SCAN's least direct gap, at Γ, is weak: its Kane energy 2|p|²/m is 0.07 eV, as a mean over polarisations (0.00 along a, 0.00 along b and 0.20 along c). The first transition at that point whose mean Kane energy is 1 eV or more lies 1.17 eV higher.", "The polarisations' onsets lie close together: their spread, from where one reaches 1 per μm to where all do, is 0.06 eV.", "Up to 8 eV, the mean ε₂, smoothed, has peaks of 4.2 at 1.8 eV, 8.0 at 3.5 eV and 9.0 at 4.7 eV.", "Light of 589 nm lies above the direct gap, so the index there is the real part of a complex one, which we haven't tested and which can change fast with the wavelength. The mean index rises by 0.0275 from 656 to 486 nm, for an Abbe number of 78.6, which doesn't count, since the crystal absorbs at or near those wavelengths.", "Sunlight (AM1.5G) offers 34.9 mA/cm² above the band gap of 1.34 eV, of which a film 500 nm thick on a mirror, with no reflection at its front, absorbs 29.7. With only the radiative loss of a perfect absorber with that gap, a film's efficiency would be 28.5%.", "The remaining notes are on the crystal's structure and ground state.", "The magnetic order is undecided, since the lowest states are too close to rank with confidence.", "The gap depends on the order: in r²SCAN and on the same k-points, another state, with opposed spins and no net moment, has a gap that is 0.23 eV wider.", "Without a U, the gap in r²SCAN of a compound with moments on an open d shell can be several times too narrow."]}, "run_times": {"this_property": ["HSE06 single point with band energies (20 atoms, 24 k-points, bands at 7 k-points, spin-polarised): 80 s on 16 vCPUs (AMD EPYC).", "PBEsol+U single point, 6 runs (20 atoms, 8 k-points, spin-polarised): 11 to 12 s each on 4 vCPUs (AMD EPYC), summing to 69 s.", "PBEsol+U search for the lowest filling of the orbitals (20 atoms, 8 k-points, spin-polarised, light settings): 9 s on 4 vCPUs (AMD EPYC).", "HSE06 single point with band energies (20 atoms, 24 k-points, bands at 7 k-points, spin-polarised): 6.2 min on 16 vCPUs (AMD EPYC).", "r²SCAN single point with independent-particle optics, 2 runs (20 atoms, 96 k-points, spin-polarised): 48 s (1 k-point for the optics, 68 empty bands) and 8.8 min (115 empty bands) on 16 vCPUs (AMD EPYC).", "Together these used 4.7 vCPU-hours."]}}